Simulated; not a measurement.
{"formula": "CsMo2O3(PO4)2", "space_group": "P2_1/c", "property": "magnetic ground state among collinear orders", "method": {"name": "r²SCAN+U (U = 2.7 eV on Mo)", "program": "dft", "known_error": "On oxides and halides with a U in our tests, it told rightly whether a magnet has a net moment or is an antiferromagnet in 158 of 184, missed measured ordered moments by 0.3 μB on average, and gave an order to 10 of 11 that really have none. Its competing phases and elements may have used any of our builds. Put on one zero, their energies agreed within 0.13 meV per atom in nine of ten, but about one magnetic run in fifty ended in another state."}, "notes": ["The moments are spins alone, and a site's is that within a sphere whose radius is about 0.4 of its atom's shortest bond. That holds only a third to three quarters of a 4d or 5d ion's spin.", "A label such as Mo2 counts that element's sites, in the structure's order.", "The gap in r²SCAN+U may be too narrow, but a U on Mo or W can also open a gap in a crystal that is really a metal.", "A U can give moments to a compound with one d electron that really has none, as it does the metal SrVO₃, and VO₂, whose ions really pair."], "caution": "Some of these results are doubtful; see the notes after them.", "values": {"magnetic_order": "antiferromagnetic", "kind_of_order_is_decided_in_this_method": true, "net_moment_μB_per_formula_unit": 0.0, "site_moments_μB": {"Mo2": [0.43, -0.43], "O5": [0.09, -0.09]}, "list_of_orders": [{"order": "the ground state's order (spins opposed in all of the Mo2–Mo2 pairs at 5.26 Å, all at 5.47 Å, all at 5.79 Å and none at 8.82 Å)", "energy_meV_per_magnetic_atom": -4.3}, {"order": "spins opposed in all of the Mo2–Mo2 pairs at 5.26 Å, all at 5.47 Å, all at 5.79 Å and all at 8.82 Å", "energy_meV_per_magnetic_atom": -4.3}, {"order": "spins opposed in all of the Mo2–Mo2 pairs at 5.26 Å, none at 5.47 Å, half at 5.79 Å and half at 8.82 Å", "energy_meV_per_magnetic_atom": -3.8}, {"order": "spins opposed in all of the Mo2–Mo2 pairs at 5.26 Å, all at 5.47 Å, none at 5.79 Å and all at 8.82 Å", "energy_meV_per_magnetic_atom": -3.3}, {"order": "parallel spins", "energy_meV_per_magnetic_atom": 0}]}, "structure": {"cell": {"a": 10.187, "b": 8.762, "c": 11.586, "beta": 104.15}, "sites": [["Cs", "4e", 0.0933, 0.232, 0.0726], ["Mo", "4e", 0.1977, 0.728, 0.2249], ["Mo", "4e", 0.382, 0.2424, 0.8867], ["P", "4e", 0.2954, 0.5844, 0.9888], ["P", "4e", 0.4781, 0.0788, 0.1655], ["O", "4e", 0.0504, 0.6381, 0.2258], ["O", "4e", 0.1594, 0.6138, 0.6381], ["O", "4e", 0.2086, 0.6718, 0.8797], ["O", "4e", 0.2174, 0.5972, 0.0874], ["O", "4e", 0.2346, 0.1566, 0.8214], ["O", "4e", 0.2948, 0.0855, 0.4602], ["O", "4e", 0.384, 0.6606, 0.2991], ["O", "4e", 0.3891, 0.1199, 0.25], ["O", "4e", 0.403, 0.124, 0.0401], ["O", "4e", 0.4347, 0.6525, 0.026], ["O", "4e", 0.4997, 0.5941, 0.6745]], "relaxed_in": "r²SCAN+U (U = 2.7 eV on Mo)", "starting_structure": "a measured one from the Crystallography Open Database"}, "ground_state": {"method": "r²SCAN+U", "program": "dft", "energy_above_hull_meV_per_atom": 0}, "notes_on_the_results": {"notes": ["By their coarse meshes of k-points, the list's energies can be several meV off.", "Spins are opposed in all of the Mo2–Mo2 pairs at 5.26 Å and in all at 5.47 Å. The spins form alternating (101) layers, 3.3 Å apart.", "This is the lowest state found from 12 collinear starts. The list's distances and energies, per magnetic atom, are from rougher runs with fewer k-points, on the structure relaxed from parallel spins. With the full k-points, and relaxed only where that promised a gain, this state lies 4.3 meV per magnetic atom below parallel spins. Relaxing this order promised next to no gain, so its structure is the one to which the parallel start relaxed. The list leaves out further states, from −3.3 up. The atoms that count as magnetic here are half of the Mo.", "The electrons with a U may settle in several states, and this is the lowest that a search found in this cell."]}}